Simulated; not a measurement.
{"formula": "Na3Cd2RhO6", "space_group": "C2/m", "property": "magnetic ground state among collinear orders", "method": {"name": "r²SCAN", "program": "dft", "known_error": "On oxides and halides that come out as metals without a U in our tests, it told rightly whether a magnet has a net moment or is an antiferromagnet in 25 of 44, and gave moments to 32 of 38 that have no magnetic order. Its competing phases and elements may have used any of our builds. Put on one zero, their energies agreed within 0.13 meV per atom in nine of ten, but about one magnetic run in fifty ended in another state."}, "notes": ["The moments are spins alone, and a site's is that within a sphere whose radius is about 0.4 of its atom's shortest bond. That holds only a third to three quarters of a 4d or 5d ion's spin.", "A label such as O1 counts that element's sites, in the structure's order.", "Without a U, r²SCAN can turn an insulating oxide or halide with moments into a metal.", "r²SCAN can give a metal moments that are too large, or that the real one lacks, and can choose the wrong order."], "caution": "Some of these results are doubtful; see the notes after them.", "structure": {"cell": {"a": 5.656, "b": 9.763, "c": 5.646, "beta": 110.16}, "sites": [["Na", "2a", 0, 0, 0], ["Na", "4g", 0, 0.3331, 0], ["Cd", "4h", 0, 0.168, 0.5], ["Rh", "2d", 0, 0.5, 0.5], ["O", "4i", 0.2815, 0, 0.7059], ["O", "8j", 0.2175, 0.3536, 0.7169]], "relaxed_in": "r²SCAN", "starting_structure": "a calculated one from the Open Quantum Materials Database"}, "values": {"magnetic_order": "antiferromagnetic", "kind_of_order_is_decided_in_this_method": false, "net_moment_μB_per_formula_unit": 0.0, "site_moments_μB": {"Rh": [0.91, -0.91], "O1": [0.16, -0.16], "O2": [0.11, -0.11]}, "list_of_orders": [{"order": "the ground state's order (spins opposed in 1/4 of the Rh–Rh pairs at 5.65 Å and all at 6.47 Å)", "energy_meV_per_magnetic_atom": -3.2}, {"order": "parallel spins", "energy_meV_per_magnetic_atom": 0}, {"order": "spins opposed in half of the Rh–Rh pairs at 5.65 Å and half at 6.47 Å", "energy_meV_per_magnetic_atom": 20}, {"order": "spins opposed in 3/4 of the Rh–Rh pairs at 5.65 Å and none at 6.47 Å", "energy_meV_per_magnetic_atom": 47}]}, "ground_state": {"method": "r²SCAN", "program": "dft", "energy_above_hull_meV_per_atom": 17}, "notes_on_the_results": {"notes": ["By their coarse meshes of k-points, the list's energies can be several meV off.", "The magnetic order is undecided, since the lowest states are too close to rank with confidence. One of them has a net moment of 2.0 μB per formula unit, and the values are for another. Spins are opposed in 1/4 of the Rh–Rh pairs at 5.65 Å and in all at 6.47 Å. The spins form alternating (001) layers, 5.3 Å apart.", "This is the lowest state found from eight collinear starts. The list's distances and energies, per Rh, are from rougher runs with fewer k-points, on the structure relaxed from parallel spins. With the full k-points, and relaxed only where that promised a gain, this state lies 2.9 meV per Rh below parallel spins. Relaxing this order promised next to no gain, so its structure is the one to which the parallel start relaxed. The list leaves out further states, from +54 up.", "The ground state leaves out spin–orbit coupling, which is strong on Rh, and can change or remove the moments, and with them the order and any gap."]}}